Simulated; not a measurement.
{"formula": "Tl3Cu2SnBr9", "space_group": "P-3m1", "property": "orbital make-up of the electronic states", "method": {"name": "r²SCAN+rVV10, with Löwdin's projections of the states", "program": "our DFT code", "known_error": "In our tests on 61 crystals, our DFT code and VASP agreed within 0.05 eV on a centre and 1 point on a share nine times in ten, but another choice of orbitals often changes a share by 10 to 60% of itself, and typically moves a centre by 0.1 eV, or by 0.3 for an early metal's d and 0.7 for a metal's p."}, "notes": ["Our DFT code projects the states on free atoms' orbitals, made orthogonal by Löwdin's method, and our own script averages over energy, so counts and shares are approximate.", "A shell's centre is the mean energy of the middle 80% of its filled states, over all its element's atoms, and its marks are the means around their 10% and 90% points. Its count includes its share of the bonds, so a formally empty shell has one too.", "Energies are from the Fermi level, and states are counted down to −12 eV, or −17 for Tl 6s, Tl 6p, Sn 5s, Sn 5p and Br 4p. A shell may have gaps between its marks, so its centre is a mean and needn't be a level. Weight in a distant band can pull a mark far out, and the centre too.", "Densities of states are of both spins, and are converged to about 5%, except beside narrow peaks and in dips. Those at the Fermi level are averaged over about 0.1 eV, so beside a steep edge they take in its tail.", "The rest of the states lies in shells that aren't named, such as most elements' outer s, or in no orbital, as between the atoms. Most metals' empty p shells aren't projected on, so their neighbours' counts and shares take in part of that weight.", "These states are calculated without spin–orbit coupling, which would split Br 4p, Sn 5p and Tl 6p.", "The remaining notes are on the crystal's structure and ground state.", "r²SCAN binds monovalent Cu in halides too weakly against divalent Cu and the metal, by 0.3 to 0.5 eV for each Cu atom in our tests against measurement. So it makes the real CuCl, CuBr and CuI unstable, and halides with less Cu too stable.", "Without a U, r²SCAN+rVV10 can turn an insulating oxide or halide with moments into a metal.", "r²SCAN+rVV10 can give a metal moments that are too large, or that the real one lacks, and can choose the wrong order."], "caution": "The crystal's structure or ground state is in some doubt; see the notes after the results.", "values": {"filled_shells": {"Tl 6s": {"electrons_per_atom": 2.0, "centre_eV": -4.69, "lower_mark_eV": -5.7, "upper_mark_eV": -2.3}, "Tl 6p": {"electrons_per_atom": 0.7, "centre_eV": null, "lower_mark_eV": null, "upper_mark_eV": -1.8}, "Cu 3d": {"electrons_per_atom": 9.7, "centre_eV": -1.78, "lower_mark_eV": -3.6, "upper_mark_eV": -0.9}, "Sn 5s": {"electrons_per_atom": 1.5, "centre_eV": -6.97, "lower_mark_eV": -12.5, "upper_mark_eV": -1.2}, "Sn 5p": {"electrons_per_atom": 1.8, "centre_eV": null, "lower_mark_eV": null, "upper_mark_eV": -2.1}, "Br 4p": {"electrons_per_atom": 5.4, "centre_eV": -2.94, "lower_mark_eV": -5.2, "upper_mark_eV": -1.4}}, "states_at_the_fermi_level_per_eV_per_atom": 0.22, "mean_states_per_eV_per_atom_in_ranges_from_the_fermi_level": {"−1.5 to 0 eV": 0.71, "−0.3 to 0 eV": 0.33, "0 to 0.3 eV": 0.13, "0 to 1.5 eV": 0.089}, "shares_at_the_fermi_level_percent": {"Cu 3d": 46, "Br 4p": 43, "Sn 5s": 4, "Sn 5p": 2, "the rest": 5}, "states_at_the_fermi_level_per_eV_per_atom_of_its_element": {"Tl 6s": 0.001, "Tl 6p": 0.003, "Cu 3d": 0.76, "Sn 5s": 0.15, "Sn 5p": 0.063, "Br 4p": 0.16}}, "structure": {"cell": {"a": 7.36, "c": 9.086}, "sites": [["Tl", "1a", 0, 0, 0], ["Tl", "2d", "1/3", "2/3", 0.292], ["Cu", "2d", "1/3", "2/3", 0.848], ["Sn", "1b", 0, 0, 0.5], ["Br", "3e", 0.5, 0, 0], ["Br", "6i", 0.1714, 0.8286, 0.6736]], "relaxed_in": "r²SCAN+rVV10", "starting_structure": "a calculated one from the Alexandria database"}, "ground_state": {"method": "r²SCAN+rVV10", "program": "our DFT code", "energy_above_hull_meV_per_atom": 43, "magnetic_order": "ferromagnetic", "kind_of_order_is_decided_in_this_method": false}, "notes_on_the_results": {"notes": ["Part of Tl 6p lies far down, among the s bands, which pull its lower mark down to −15.4 eV, and can pull its centre too, which comes out at −5.17 eV, so neither is given as a value.", "Part of Sn 5p lies far down, among the s bands, which pull its lower mark down to −15.4 eV, and can pull its centre too, which comes out at −6.84 eV, so neither is given as a value.", "Within 1.5 eV of the Fermi level the density of states, per eV and atom and averaged over about 0.1 eV, is highest (2.85) at −1.40 eV. It stays above half of that from −1.78 to −1.27 eV, which reaches beyond those 1.5 eV. Within 1.5 eV of the Fermi level it is lowest (0.000) at the upper end of that range.", "The remaining notes are on the crystal's structure and ground state.", "The magnetic order is undecided, since the lowest states are too close to rank with confidence.", "The ground state's Fermi level lies about 1.3 eV below a gap of about 0.8 eV, with 2 holes between them for every 15 atoms.", "Spin–orbit coupling takes the ground state's density of states at the Fermi level from 0.22 to 0.28 per eV per atom.", "The moments vanish in a run with spin–orbit coupling, so the magnetic order that is given may exist only without it."]}, "run_times": {"this_property": ["Our DFT code, r²SCAN+rVV10 single point with density of states (15 atoms, 144 k-points, 968-point k-mesh for the density of states, spin-polarised): 2.1 min on 16 vCPUs (Intel Xeon)."]}}